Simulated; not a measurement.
{"material": "amorphous Zr₅₉Ta₃₄Ni₇", "family": "amorphous metals", "design": {"base": "Zr", "second": "Ni", "second_percent": 7, "third": "Ta", "third_percent": 34, "fourth": null, "fourth_percent": 0}, "nominal_atomic_percent": {"Ni": 7.0, "Ta": 34.0, "Zr": 59.0}, "method": "One cell of this glass, which learned potentials quenched from the melt and DFT then relaxed. One cell's values scatter about the glass's. So fast a quench leaves more disorder than a real glass has, and the composition may really crystallise or unmix. VASP then calculated the cells in r²SCAN at one k-point, without spin. A cell counts as relaxed if no force is over 0.15 eV/Å. For the moduli, our DFT code relaxed the atoms of this cell further, to a tolerance of 0.01 eV/Å, in r²SCAN at one k-point, at VASP's volume and with spin treated as in VASP. No atom moved by more than 0.12 Å. Our DFT code then relaxed the atoms again under each of six strains, at ±1%. A cell gives no moduli if an atom then moves by over 0.15 Å. One k-point is coarse for a metal, so a finer mesh could move the moduli either way. The moduli are Voigt's averages, an upper bound. Neighbours are counted within the mean of their solid-angle shells, and their means are over the atoms. The mean bond length averages each kind of bond's median. The formation energy is from the elements' crystals and molecules, whose runs had their own cutoff and k-meshes, with no correction.", "check_against_measurements": {"summary": "Against measurements on amorphous metals, this method's mean error, and its root-mean-square error in a change, were: density 3% high and 9% (31 cases); Young's modulus 9% low and 17% (58 cases, and 2 with no value). Over amorphous materials of all sorts, they were 1% high and 2% for 50 bond lengths, and 1% high and 13% for 53 coordination numbers. No formation energy or thermal conductivity was compared. Magnetisations were compared almost only for alloys rich in Fe, Co and Ni. The spins start parallel, so a dilute alloy can keep a moment here and really be no ferromagnet, as Co₄₅Y₅₅ did, with 0.12 T. Moduli for which DFT relaxed the atoms under strain, as here, weren't compared with measurements. In those that were, a learned potential proposed how the atoms shift, which relaxes them less fully, and so gives stiffer values. So this record's method is probably further below measured moduli, on average, than that comparison shows.", "properties": {"density": {"bar": "missed, with an error in a change of 9%, against a bar of 5.5% and 80% for predicting no change", "least_change_taken_as_resolved": "10%"}, "Young's modulus": {"bar": "unchecked", "least_change_taken_as_resolved": "22%"}}}, "atoms_in_the_cell": {"Ni": 7, "Ta": 34, "Zr": 59}, "density_g_per_cm3": 9.566, "youngs_modulus_gpa": 60.94, "mean_coordination": 12.48, "mean_bond_length_angstrom": 3.101, "formation_energy_ev_per_atom": 0.108, "bulk_modulus_gpa": 114.2, "shear_modulus_gpa": 21.594, "failures": [], "structure_from_the_learned_potential": {"cubic_cell_side_angstrom": 12.787, "positions_angstrom": {"Ni": [[8.611, 0.41, 4.8], [4.329, 11.998, 12.344], [3.075, 7.476, 7.979], [6.729, 5.443, 12.235], [6.41, 1.523, 5.816], [4.352, 5.092, 3.156], [11.05, 10.317, 6.755]], "Ta": [[0.763, 3.58, 8.566], [3.928, 11.067, 4.838], [0.084, 4.368, 1.523], [0.191, 3.091, 5.816], [2.729, 1.1, 11.966], [2.851, 8.461, 0.65], [1.173, 5.625, 6.847], [8.445, 4.771, 3.843], [3.835, 7.677, 3.274], [1.25, 6.518, 9.531], [1.054, 7.174, 2.511], [2.03, 0.466, 4.724], [1.137, 0.924, 7.438], [6.677, 5.401, 9.778], [12.292, 6.229, 4.635], [6.393, 6.493, 3.891], [1.696, 8.965, 11.021], [5.968, 3.77, 4.703], [2.024, 11.107, 0.111], [9.315, 12.198, 7.321], [7.689, 2.145, 3.094], [7.621, 1.033, 8.425], [11.956, 11.941, 8.448], [0.273, 1.224, 10.205], [12.073, 8.953, 4.015], [2.627, 0.156, 1.992], [3.01, 2.047, 9.307], [11.065, 6.718, 2.075], [8.755, 1.332, 0.435], [9.075, 6.828, 8.767], [8.848, 3.944, 8.828], [11.455, 5.314, 9.343], [0.529, 2.036, 3.114], [9.836, 9.339, 2.265]], "Zr": [[10.613, 4.918, 6.631], [4.898, 0.941, 3.805], [5.877, 3.09, 7.973], [4.705, 10.741, 1.879], [5.591, 1.133, 0.721], [6.769, 10.934, 8.794], [9.997, 8.512, 12.412], [2.315, 11.858, 9.694], [4.251, 0.266, 7.051], [1.948, 4.78, 3.986], [11.554, 7.788, 7.032], [11.024, 2.039, 8.11], [7.584, 2.764, 11.169], [7.313, 9.736, 0.53], [8.471, 9.188, 6.987], [7.397, 12.114, 11.618], [9.326, 5.644, 11.4], [12.401, 11.147, 11.17], [1.933, 8.1, 5.504], [5.195, 0.508, 10.135], [5.492, 7.279, 0.918], [3.609, 4.895, 8.856], [4.224, 5.933, 5.996], [1.977, 10.083, 3.054], [4.625, 3.575, 11.573], [11.666, 0.454, 5.491], [0.898, 9.34, 8.376], [9.854, 10.944, 4.565], [11.049, 3.188, 11.34], [0.94, 10.951, 6.026], [12.767, 6.367, 12.261], [5.41, 8.644, 5.727], [7.673, 12.106, 2.391], [7.326, 8.104, 10.909], [3.055, 2.864, 1.656], [11.076, 3.752, 3.783], [7.355, 5.668, 6.649], [3.793, 10.076, 7.772], [4.64, 9.839, 11.149], [12.55, 11.817, 2.67], [10.168, 11.638, 0.392], [11.612, 8.143, 10.114], [9.448, 7.463, 4.604], [6.719, 11.63, 5.733], [7.06, 9.339, 3.48], [8.711, 2.634, 6.025], [9.578, 4.007, 1.16], [12.605, 9.22, 0.848], [9.958, 0.443, 10.389], [12.664, 1.221, 0.373], [8.208, 6.859, 1.524], [3.977, 6.808, 11.013], [2.868, 5.564, 0.881], [1.503, 3.811, 11.416], [10.367, 1.029, 2.696], [6.257, 4.137, 1.607], [9.623, 10.282, 9.689], [3.105, 2.997, 6.261], [5.758, 7.763, 8.494]]}}, "structure_relaxed_by_dft": {"cubic_cell_side_angstrom": 12.752, "positions_angstrom": {"Ni": [[8.735, 0.467, 4.971], [4.247, 12.064, 12.281], [3.081, 7.417, 7.979], [6.773, 5.389, 12.163], [6.319, 1.677, 5.815], [4.351, 5.257, 2.938], [10.999, 10.197, 6.754]], "Ta": [[0.746, 3.522, 8.556], [3.984, 11.07, 4.764], [0.168, 4.354, 1.639], [0.13, 3.048, 5.812], [2.551, 1.05, 11.945], [2.915, 8.49, 0.609], [1.168, 5.558, 6.823], [8.426, 4.799, 3.75], [3.947, 7.752, 3.203], [1.232, 6.414, 9.526], [1.152, 7.091, 2.576], [2.016, 0.431, 4.71], [1.069, 0.912, 7.411], [6.68, 5.42, 9.726], [12.263, 6.12, 4.564], [6.4, 6.542, 3.829], [1.555, 8.923, 11.083], [5.714, 3.824, 4.52], [1.957, 11.09, 0.147], [9.256, 12.11, 7.404], [7.674, 2.134, 3.207], [7.57, 1.046, 8.376], [11.859, 11.852, 8.478], [0.161, 1.277, 10.207], [12.139, 8.895, 4.124], [2.578, 0.151, 1.996], [2.983, 2.006, 9.307], [11.062, 6.591, 2.075], [8.731, 1.349, 0.531], [9.041, 6.85, 8.707], [8.802, 3.952, 8.744], [11.456, 5.354, 9.161], [0.603, 2.045, 3.13], [9.741, 9.323, 2.256]], "Zr": [[10.501, 4.947, 6.52], [4.799, 1.026, 3.834], [5.827, 3.078, 7.973], [4.692, 10.748, 1.825], [5.596, 1.117, 0.788], [6.708, 10.859, 8.774], [10.005, 8.495, 12.427], [2.225, 11.827, 9.64], [4.212, 0.23, 7.001], [2.13, 4.733, 4.065], [11.594, 7.725, 6.996], [10.924, 1.997, 8.059], [7.626, 2.736, 11.135], [7.294, 9.78, 0.484], [8.464, 9.159, 6.94], [7.304, 12.181, 11.534], [9.399, 5.673, 11.317], [12.36, 11.167, 11.214], [1.983, 8.021, 5.487], [5.089, 0.403, 10.011], [5.478, 7.241, 0.678], [3.61, 4.8, 8.837], [4.249, 5.916, 6.037], [1.995, 10.054, 3.094], [4.646, 3.53, 11.544], [11.693, 0.273, 5.507], [0.875, 9.273, 8.383], [9.83, 10.859, 4.565], [11.066, 3.31, 11.28], [1.052, 10.874, 6.083], [12.729, 6.325, 12.259], [5.399, 8.706, 5.714], [7.566, 12.121, 2.47], [7.288, 8.103, 10.885], [3.227, 2.861, 1.647], [10.944, 3.612, 3.787], [7.317, 5.658, 6.553], [3.765, 9.944, 7.848], [4.553, 9.868, 11.15], [12.526, 11.757, 2.623], [10.126, 11.616, 0.408], [11.6, 8.12, 10.115], [9.458, 7.459, 4.552], [6.751, 11.755, 5.691], [7.096, 9.369, 3.479], [8.648, 2.725, 6.0], [9.659, 4.01, 1.129], [12.612, 9.123, 0.943], [9.866, 0.471, 10.4], [12.403, 1.389, 0.441], [8.215, 6.871, 1.473], [3.974, 6.816, 10.825], [2.868, 5.55, 0.781], [1.553, 3.79, 11.408], [10.332, 0.842, 2.782], [6.378, 4.089, 1.522], [9.553, 10.212, 9.736], [3.089, 2.935, 6.31], [5.815, 7.699, 8.373]]}}, "run_times": ["tight r²SCAN relaxation in our DFT code, 6 runs (100 atoms): 72 to 215 s each on 16 vCPUs (AMD EPYC, Intel Xeon).", "r²SCAN relaxations in our DFT code at a strain of each sign, 22 runs (100 atoms): 132 to 814 s each on 16 vCPUs (AMD EPYC, Intel Xeon)."]}